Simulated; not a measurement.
{"formula": "FeTaMoO6", "space_group": "P4_2nm", "property": "electric field gradients and quadrupole couplings", "method": {"name": "r²SCAN+U (U = 2.5 eV on Fe and 2.7 eV on Mo)", "program": "dft", "known_error": "In our tests on 74 crystals, none a known magnet or with a U, 83 quadrupole couplings lay typically 10% from the measured ones, but small ones can be far off, and in four salts with nearly degenerate d orbitals Fe's Mössbauer splittings were mostly 1.6 to 3 times too large."}, "notes": ["The gradients are for atoms at rest. Vzz is the tensor's principal value of largest size. A coupling is the size of eQVzz/h, for the isotope's tabulated quadrupole moment Q (Stone, IAEA, INDC(NDS)-0833, 2021). A site's number counts its element's sites in the structure's order.", "Spin–orbit coupling is left out, which can move the gradients at and beside Ta. In our tests it moved some heavy elements' by next to nothing, and Bi's in Bi₂Se₃ by over half.", "The gradients are those of the magnetic state, whose order, uneven filling of the orbitals or slight distortion can give a site a gradient or an asymmetry that the structure's symmetry forbids. Where it makes a site's atoms differ, the largest is given. An NQR line leaves out the hyperfine field of that order, which would split it.", "The remaining notes are on the crystal's structure and ground state.", "The gap in r²SCAN+U may be too narrow, but a U on Mo or W can also open a gap in a crystal that is really a metal.", "r²SCAN+U can choose the wrong magnetic order, or give one to a crystal that really has none."], "caution": "Some of these results are doubtful; see the notes after them.", "values": {"sites": {"Fe": {"Vzz_1e21_V_per_m2": 14.8, "asymmetry": 0.19}, "Ta": {"Vzz_1e21_V_per_m2": -23.9, "asymmetry": 0.77, "isotope": "181Ta", "quadrupole_coupling_size_MHz": 1830, "highest_NQR_line_MHz": 368}, "Mo": {"Vzz_1e21_V_per_m2": -2.77, "asymmetry": 0.82, "isotope": "95Mo", "quadrupole_coupling_size_MHz": 1.47, "highest_NQR_line_MHz": 0.402}, "O1": {"Vzz_1e21_V_per_m2": 3.19, "asymmetry": 0.57, "Vzz_axis": "at 87° to its shortest bond (to Ta)", "isotope": "17O", "quadrupole_coupling_size_MHz": 1.97, "highest_NQR_line_MHz": 0.56}, "O2": {"Vzz_1e21_V_per_m2": -2.84, "asymmetry": 0.69, "Vzz_axis": "at right angles to c", "isotope": "17O", "quadrupole_coupling_size_MHz": 1.76, "highest_NQR_line_MHz": 0.489}, "O3": {"Vzz_1e21_V_per_m2": -2.75, "asymmetry": 0.95, "Vzz_axis": "at right angles to c", "isotope": "17O", "quadrupole_coupling_size_MHz": 1.7, "highest_NQR_line_MHz": 0.454}}}, "structure": {"cell": {"a": 4.676, "c": 9.383}, "sites": [["Fe", "2a", 0, 0, 0], ["Ta", "2a", 0, 0, 0.3367], ["Mo", "2a", 0, 0, 0.6649], ["O", "4c", 0.1923, 0.1923, 0.4973], ["O", "4c", 0.2058, 0.2058, 0.8214], ["O", "4c", 0.2139, 0.2139, 0.1789]], "relaxed_in": "r²SCAN+U (U = 2.5 eV on Fe and 2.7 eV on Mo)", "starting_structure": "a calculated one from the Alexandria database"}, "ground_state": {"method": "r²SCAN+U", "program": "dft", "energy_above_hull_meV_per_atom": 51, "magnetic_order": "antiferromagnetic"}, "notes_on_the_results": {"notes": ["By Löwdin's projections, O1's p orbital along the axis of Vzz holds 1.63 electrons, and the two across it 1.69 each on average; O2's p orbital along the axis of Vzz holds 1.70 electrons, and the two across it 1.65 each on average; O3's p orbital along the axis of Vzz holds 1.69 electrons, and the two across it 1.64 each on average. These counts move charge from anions to cations, so they compare only between sites with like neighbours, and to about 0.03 electron. In our tests an imbalance of under 0.2 electron followed the gradient poorly.", "Where the asymmetry is near 1, Vzz's sign and axis say little.", "The remaining notes are on the crystal's structure and ground state.", "The electrons with a U may settle in several states, and this is the lowest that a search found in this cell."]}, "run_times": {"this_property": ["r²SCAN+U single point with electric field gradients (36 atoms, 100 k-points, spin-polarised): 58 s on 16 vCPUs (AMD EPYC).", "r²SCAN+U single point (36 atoms, 100 k-points, spin-polarised): 65 s on 16 vCPUs (AMD EPYC).", "Together these used 33 vCPU-minutes."]}}